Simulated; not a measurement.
{"formula": "ZnSnSbAs", "space_group": "Cc", "property": "self-trapping of a carrier as a small polaron", "of": {"carrier": "electron"}, "method": {"name": "r²SCAN+rVV10 supercell at one k-point, searched from several distortions in PBEsol, with the carrier's self-interaction avoided by taking its energy from an orbital of the distorted, neutral cell and its forces from a run with a twentieth of it", "program": "VASP 6.6.1, with our DFT code for the permittivities", "known_error": "In 34 cases in oxides and halides, of which only three were free holes, it agreed with measurement on whether a carrier traps itself."}, "notes": ["A starting distortion around a single atom was calculated for Sn and Zn, and for no other element.", "The values leave out spin–orbit coupling.", "The remaining notes are on the crystal's structure and ground state.", "The ground state's two gaps alone don't show whether spin–orbit coupling has inverted the bands.", "With spin–orbit coupling a gap in r²SCAN+rVV10 is usually too narrow, unless the bands are inverted, so it needn't be nearer the real one than the gap without."], "caution": "The crystal's structure or ground state is in some doubt; see the notes after the results.", "values": {"trapping_energy_eV": 0.0}, "structure": {"cell": {"a": 8.575, "b": 8.574, "c": 7.418, "beta": 125.18}, "sites": [["Zn", "4a", 0, 0.1393, 0], ["Sn", "4a", 0.025, 0.3851, 0.5], ["Sb", "4a", 0.1249, 0.1114, 0.7507], ["As", "4a", 0.1498, 0.3632, 0.2494]], "relaxed_in": "r²SCAN+rVV10", "starting_structure": "a calculated one from the Open Quantum Materials Database"}, "ground_state": {"method": "r²SCAN+rVV10", "program": "our DFT code", "energy_above_hull_meV_per_atom": 12, "magnetic_order": "none"}, "notes_on_the_results": {"notes": ["The supercell has 48 atoms, and its images lie 11.3 Å apart. In that cell, at one mean-value k-point, away from Γ, VASP relaxed three starting distortions with PBEsol, in which none bound the electron, and then the likeliest of them with r²SCAN+rVV10. In r²SCAN+rVV10, at that k-point, the undistorted cell's lowest empty orbital is 34% on Sn, 26% on Sb, 22% on As and 18% on Zn, counting only what lies within spheres about the atoms, which would miss much of it if it is s-like.", "No self-trapped electron was found. From the likeliest starting structure it spread too far to count as localised in both functionals, even when the forces that it exerts on the atoms were artificially increased. So the trapping energy is given as 0. A large polaron, wider than the cell, isn't ruled out.", "The remaining notes are on the crystal's structure and ground state.", "In r²SCAN+rVV10, a gap as narrow as this crystal's is often half the real one, or less."]}, "run_times": {"this_property": ["Our DFT code, r²SCAN single point, 2 runs (8 atoms): 11 s (45 k-points) and 29 s (180 k-points) on 4 vCPUs (AMD EPYC).", "Our DFT code, r²SCAN single point with band energies (8 atoms, 5×5×5 k-mesh, bands at 194 k-points): 17 s on 16 vCPUs (AMD EPYC).", "Our DFT code, r²SCAN single point with band energies, 2 runs (8 atoms, 5×5×5 k-mesh): 19 s (bands at 5 k-points) and 26 s (bands at 20 k-points) on 4 vCPUs (AMD EPYC).", "Our DFT code, r²SCAN DFPT permittivity and Born charges with their ground state (8 atoms, 36 k-points): 1.9 min on 16 vCPUs (AMD EPYC).", "Our DFT code, r²SCAN DFPT Γ-point phonons with their ground state (8 atoms, 36 k-points): 28 s on 16 vCPUs (AMD EPYC)."]}}